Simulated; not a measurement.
{"formula": "Mo3S4", "space_group": "P-1", "property": "shifts of the vibrations at Γ with pressure", "method": {"name": "harmonic modes at Γ, from force constants by displacements in r²SCAN, in cells with 2% less and more volume, with the shape and atoms relaxed, in the same magnetic order", "program": "The DFT code, with our own scripts for the modes and their slopes", "known_error": "In our only test on a metal, Sb, the slope was nearly twice the measured one, while in 14 insulators without moments, half of 62 measured slopes, all under 10 cm⁻¹ per GPa, were met within 0.4."}, "notes": ["A Grüneisen parameter is −d ln ν/d ln V, and a slope is that times the frequency over the bulk modulus, both at zero pressure and 0 K.", "In our tests, two codes' Grüneisen parameters differed by up to 0.15 for lines above 170 cm⁻¹, and mostly by up to 0.4 for those from 90 to 150, and none under 90 was compared. For a line near 90 cm⁻¹ that pressure softens fast, they were −5.9 and −4.4.", "In our tests on 20 non-magnetic metals in r²SCAN, 1.5 times the k-points along each axis changed the highest line's Grüneisen parameter by 3% or less in 18, and by 10 and 14% in the other two.", "The cell's angles change too, so the axes' changes needn't add up to the volume's.", "The k-points can move a metal's low modes far: in our tests a denser mesh raised one by half in one metal, and made a large imaginary one real in another.", "The remaining notes are on the crystal's structure and ground state.", "The measured crystal that matches it was made under high pressure, and may be only metastable at normal pressure.", "A real form can lie above another if it is made at high pressure or temperature. DFT can also misrank two forms, as r²SCAN puts rutile above anatase, and hcp Co above bcc."], "caution": "Some of these results are doubtful; see the notes after them.", "values": {"highest_mode_slope_cm-1_per_GPa": 3.3, "highest_mode_gruneisen_parameter": 0.96, "least_gruneisen_parameter_of_modes_from_50_cm-1": -1.1, "modes": [{"frequency_cm-1": 121, "symmetry": "Au", "allowed_in": "infrared", "gruneisen_parameter": 0.6, "slope_cm-1_per_GPa": 0.6, "kinetic_energy_and_motion": "Mo 77%, S 23%"}, {"frequency_cm-1": 125, "symmetry": "Ag", "allowed_in": "Raman", "gruneisen_parameter": -1.1, "slope_cm-1_per_GPa": -1.1, "kinetic_energy_and_motion": "Mo 79%, S 21%"}, {"frequency_cm-1": 152, "symmetry": "Au", "allowed_in": "infrared", "gruneisen_parameter": 1.8, "slope_cm-1_per_GPa": 2.2, "kinetic_energy_and_motion": "Mo 73%, S 27%"}, {"frequency_cm-1": 159, "symmetry": "Au", "allowed_in": "infrared", "gruneisen_parameter": 2.0, "slope_cm-1_per_GPa": 2.5, "kinetic_energy_and_motion": "Mo 82%, S 18%"}, {"frequency_cm-1": 163, "symmetry": "Ag", "allowed_in": "Raman", "gruneisen_parameter": 1.0, "slope_cm-1_per_GPa": 1.3, "kinetic_energy_and_motion": "Mo 70%, S 30%"}, {"frequency_cm-1": 171, "symmetry": "Au", "allowed_in": "infrared", "gruneisen_parameter": 1.21, "slope_cm-1_per_GPa": 1.7, "kinetic_energy_and_motion": "Mo 72%, S 28%"}, {"frequency_cm-1": 172, "symmetry": "Ag", "allowed_in": "Raman", "gruneisen_parameter": 0.67, "slope_cm-1_per_GPa": 0.9, "kinetic_energy_and_motion": "Mo 73%, S 27%"}, {"frequency_cm-1": 178, "symmetry": "Ag", "allowed_in": "Raman", "gruneisen_parameter": 0.86, "slope_cm-1_per_GPa": 1.2, "kinetic_energy_and_motion": "Mo 78%, S 22%"}, {"frequency_cm-1": 184, "symmetry": "Ag", "allowed_in": "Raman", "gruneisen_parameter": 1.58, "slope_cm-1_per_GPa": 2.3, "kinetic_energy_and_motion": "Mo 78%, S 22%"}, {"frequency_cm-1": 188, "symmetry": "Ag", "allowed_in": "Raman", "gruneisen_parameter": 1.23, "slope_cm-1_per_GPa": 1.9, "kinetic_energy_and_motion": "Mo 77%, S 23%"}, {"frequency_cm-1": 195, "symmetry": "Au", "allowed_in": "infrared", "gruneisen_parameter": 1.27, "slope_cm-1_per_GPa": 2.0, "kinetic_energy_and_motion": "Mo 96%"}, {"frequency_cm-1": 207, "symmetry": "Ag", "allowed_in": "Raman", "gruneisen_parameter": 1.12, "slope_cm-1_per_GPa": 1.9, "kinetic_energy_and_motion": "Mo 94%"}, {"frequency_cm-1": 207, "symmetry": "Au", "allowed_in": "infrared", "gruneisen_parameter": 1.19, "slope_cm-1_per_GPa": 2.0, "kinetic_energy_and_motion": "Mo 88%"}, {"frequency_cm-1": 220, "symmetry": "Ag", "allowed_in": "Raman", "gruneisen_parameter": 0.73, "slope_cm-1_per_GPa": 1.3, "kinetic_energy_and_motion": "Mo 88%"}, {"frequency_cm-1": 223, "symmetry": "Au", "allowed_in": "infrared", "gruneisen_parameter": 1.95, "slope_cm-1_per_GPa": 3.5, "kinetic_energy_and_motion": "S 76%, Mo 24%; stretches Mo–S"}, {"frequency_cm-1": 234, "symmetry": "Ag", "allowed_in": "Raman", "gruneisen_parameter": 1.5, "slope_cm-1_per_GPa": 2.8, "kinetic_energy_and_motion": "S 53%, Mo 47%"}, {"frequency_cm-1": 254, "symmetry": "Ag", "allowed_in": "Raman", "gruneisen_parameter": 1.93, "slope_cm-1_per_GPa": 3.9, "kinetic_energy_and_motion": "Mo 50%, S 50%"}, {"frequency_cm-1": 273, "symmetry": "Au", "allowed_in": "infrared", "gruneisen_parameter": 1.83, "slope_cm-1_per_GPa": 4.0, "kinetic_energy_and_motion": "S 76%, Mo 24%; stretches Mo–S"}, {"frequency_cm-1": 291, "symmetry": "Au", "allowed_in": "infrared", "gruneisen_parameter": 1.66, "slope_cm-1_per_GPa": 3.9, "kinetic_energy_and_motion": "S 91%; stretches Mo–S"}, {"frequency_cm-1": 294, "symmetry": "Ag", "allowed_in": "Raman", "gruneisen_parameter": 1.47, "slope_cm-1_per_GPa": 3.5, "kinetic_energy_and_motion": "S 95%; stretches Mo–S"}, {"frequency_cm-1": 301, "symmetry": "Au", "allowed_in": "infrared", "gruneisen_parameter": 1.22, "slope_cm-1_per_GPa": 3.0, "kinetic_energy_and_motion": "S 85%; stretches Mo–S"}, {"frequency_cm-1": 307, "symmetry": "Ag", "allowed_in": "Raman", "gruneisen_parameter": 1.62, "slope_cm-1_per_GPa": 4.0, "kinetic_energy_and_motion": "S 88%; stretches Mo–S"}, {"frequency_cm-1": 314, "symmetry": "Au", "allowed_in": "infrared", "gruneisen_parameter": 1.27, "slope_cm-1_per_GPa": 3.2, "kinetic_energy_and_motion": "S 75%, Mo 25%; stretches Mo–S"}, {"frequency_cm-1": 314, "symmetry": "Ag", "allowed_in": "Raman", "gruneisen_parameter": 1.1, "slope_cm-1_per_GPa": 2.8, "kinetic_energy_and_motion": "S 86%; stretches Mo–S"}, {"frequency_cm-1": 322, "symmetry": "Ag", "allowed_in": "Raman", "gruneisen_parameter": 1.12, "slope_cm-1_per_GPa": 2.9, "kinetic_energy_and_motion": "S 82%, Mo 18%; stretches Mo–S"}, {"frequency_cm-1": 337, "symmetry": "Au", "allowed_in": "infrared", "gruneisen_parameter": 0.77, "slope_cm-1_per_GPa": 2.1, "kinetic_energy_and_motion": "S 83%, Mo 17%; stretches Mo–S"}, {"frequency_cm-1": 339, "symmetry": "Ag", "allowed_in": "Raman", "gruneisen_parameter": 0.55, "slope_cm-1_per_GPa": 1.5, "kinetic_energy_and_motion": "S 71%, Mo 29%"}, {"frequency_cm-1": 343, "symmetry": "Au", "allowed_in": "infrared", "gruneisen_parameter": 0.81, "slope_cm-1_per_GPa": 2.2, "kinetic_energy_and_motion": "S 83%, Mo 17%; stretches Mo–S"}, {"frequency_cm-1": 351, "symmetry": "Ag", "allowed_in": "Raman", "gruneisen_parameter": 0.85, "slope_cm-1_per_GPa": 2.4, "kinetic_energy_and_motion": "S 78%, Mo 22%; stretches Mo–S"}, {"frequency_cm-1": 355, "symmetry": "Ag", "allowed_in": "Raman", "gruneisen_parameter": 1.19, "slope_cm-1_per_GPa": 3.4, "kinetic_energy_and_motion": "S 87%; stretches Mo–S"}, {"frequency_cm-1": 368, "symmetry": "Au", "allowed_in": "infrared", "gruneisen_parameter": 1.2, "slope_cm-1_per_GPa": 3.5, "kinetic_energy_and_motion": "S 95%; stretches Mo–S"}, {"frequency_cm-1": 376, "symmetry": "Ag", "allowed_in": "Raman", "gruneisen_parameter": 0.66, "slope_cm-1_per_GPa": 2.0, "kinetic_energy_and_motion": "S 93%"}, {"frequency_cm-1": 377, "symmetry": "Au", "allowed_in": "infrared", "gruneisen_parameter": 0.91, "slope_cm-1_per_GPa": 2.7, "kinetic_energy_and_motion": "S 88%; stretches Mo–S"}, {"frequency_cm-1": 390, "symmetry": "Ag", "allowed_in": "Raman", "gruneisen_parameter": 0.53, "slope_cm-1_per_GPa": 1.6, "kinetic_energy_and_motion": "S 75%, Mo 25%; stretches Mo–S"}, {"frequency_cm-1": 390, "symmetry": "Au", "allowed_in": "infrared", "gruneisen_parameter": 0.6, "slope_cm-1_per_GPa": 1.9, "kinetic_energy_and_motion": "S 76%, Mo 24%; stretches Mo–S"}, {"frequency_cm-1": 404, "symmetry": "Au", "allowed_in": "infrared", "gruneisen_parameter": 1.52, "slope_cm-1_per_GPa": 4.9, "kinetic_energy_and_motion": "S 86%; stretches Mo–S"}, {"frequency_cm-1": 405, "symmetry": "Ag", "allowed_in": "Raman", "gruneisen_parameter": 1.24, "slope_cm-1_per_GPa": 4.0, "kinetic_energy_and_motion": "S 92%; stretches Mo–S"}, {"frequency_cm-1": 417, "symmetry": "Au", "allowed_in": "infrared", "gruneisen_parameter": 0.59, "slope_cm-1_per_GPa": 2.0, "kinetic_energy_and_motion": "S 82%, Mo 18%; stretches Mo–S"}, {"frequency_cm-1": 428, "symmetry": "Ag", "allowed_in": "Raman", "gruneisen_parameter": 0.96, "slope_cm-1_per_GPa": 3.3, "kinetic_energy_and_motion": "S 89%; stretches Mo–S"}], "bulk_modulus_GPa": 125, "percent_change_of_axes_for_1_percent_of_volume": {"a": 0.32, "b": 0.41, "c": 0.32}}, "structure": {"cell": {"a": 6.394, "b": 6.653, "c": 6.833, "alpha": 104.18, "beta": 117.53, "gamma": 103.95}, "sites": [["Mo", "2i", 0.0155, 0.0136, 0.3074], ["Mo", "2i", 0.2876, 0.5017, 0.0057], ["Mo", "2i", 0.4428, 0.9815, 0.6766], ["S", "2i", 0.0115, 0.705, 0.4301], ["S", "2i", 0.0579, 0.7689, 0.9769], ["S", "2i", 0.4475, 0.2143, 0.0324], ["S", "2i", 0.4622, 0.2788, 0.5464]], "relaxed_in": "r²SCAN", "starting_structure": "a measured one from the Crystallography Open Database"}, "ground_state": {"method": "r²SCAN", "program": "dft", "energy_above_hull_meV_per_atom": 74, "magnetic_order": "antiferromagnetic"}, "notes_on_the_results": {"notes": ["If it's really a metal, free electrons largely hide the infrared lines.", "A separate calculation of its harmonic spectrum, by frozen waves, found no imaginary mode at its own wavevectors.", "The remaining notes are on the crystal's structure and ground state.", "Another structure of this formula, a measured one (COD 1539033) in space group R-3, lies 23 meV per atom below the crystal.", "DFT often gives a metal weak moments that the real one lacks, so this one's may not be real."]}, "run_times": {"this_property": ["r²SCAN relaxation in a fixed cell, 9 runs (28 atoms, 210 k-points, spin-polarised): from 2.2 min (4 steps) to 7.3 min (8 steps) on 16 vCPUs, summing to 41 min.", "r²SCAN finite-difference Γ-point phonons with their ground state, 3 runs (28 atoms, 210 k-points, spin-polarised): 4.8 to 7.5 h each on 16 vCPUs (Intel Xeon), summing to 19 h.", "Together these used 322 vCPU-hours."]}}